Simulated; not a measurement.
{"material": "amorphous Si₁₃Se₈₇", "family": "selector and phase-change alloys", "design": {"base": "Se", "second": "Si", "second_percent": 13, "third": null, "third_percent": 0, "fourth": null, "fourth_percent": 0}, "nominal_atomic_percent": {"Se": 87.0, "Si": 13.0}, "method": "A learned potential (a NEP) cooled 6 melts of about 100 atoms (starting temperature 1200 K) at 0.7 K/ps, under 0.3 GPa, and another, PET-MAD, annealed them. r²SCAN+rVV10 then relaxed each glass's atoms and volume at 0 K. The melts were cooled under a load, which was chosen to bring six trial glasses near their measured densities. So fast a quench leaves more disorder than a real glass has, and the composition may really crystallise or unmix. VASP then calculated the cells in r²SCAN+rVV10 at one k-point, without spin. A cell counts as relaxed if no force is over 0.15 eV/Å. A learned potential proposes how the ions follow a strain or a field, and directions in which it slides are pinned. That can leave one cell's modulus a fifth too high. The moduli are Voigt's averages, an upper bound. Neighbours are counted within 0.4 Å of the sum of their covalent radii but not across four-membered rings, and their means are over the atoms. The mean bond length averages each kind of bond's median. The formation energy is from the elements' crystals and molecules, whose runs had their own cutoff and k-meshes, with no correction. The electrons' responses are plain r²SCAN's. The spectrum is of independent electrons on a finer mesh, with the empty bands raised by HSE06's shift. Tauc's line is fitted where α is 100,000 to 400,000 per cm. The index is at 1550 nm, from that spectrum alone. The index leaves out the defects' absorption, below the Tauc gap or under 0.25 eV in r²SCAN. A nearly gapless cell's index can be a fifth from the others'.", "check_against_measurements": {"summary": "Against measurements on chalcogenide films and glasses, this method's mean error, and its root-mean-square error in a change, were: density 3% low and 4% (32 cases, and 1 with no value); Young's modulus 14% low and 20% (32 cases); index 7% high and 11% (18 cases); dielectric constant κ 4% high and 24% (8 cases, and 2 with no value); Tauc gap 22% low and 29% (27 cases). Over amorphous materials of all sorts, they were 1% high and 2% for 50 bond lengths, and 1% high and 13% for 53 coordination numbers. Between like materials the Tauc gap did no better than predicting no change. There were too few cases to judge dielectric constant κ. No formation energy or thermal conductivity was compared.", "properties": {"density": {"bar": "met", "least_change_taken_as_resolved": "10%"}, "Young's modulus": {"bar": "missed, with an error in a change of 20%, against a bar of 13% and 44% for predicting no change", "least_change_taken_as_resolved": "22%"}, "refractive index": {"bar": "missed, with an error in a change of 11%, against a bar of 3.5% and 22% for predicting no change", "least_change_taken_as_resolved": "13%"}, "mean bond length": {"bar": "missed, with an error in a change of 2.7% among films, against a bar of 2% and 22% for predicting no change", "least_change_taken_as_resolved": "4%"}, "mean coordination number": {"bar": "missed, with an error in a change of 13% (15% among films), against a bar of 10% and 69% for predicting no change", "least_change_taken_as_resolved": "17%"}}, "failed": {"Tauc gap, between like materials": "an error in a change of 29%, against a bar of 9% and 24% for predicting no change"}}, "remarks": ["Tauc's line is fitted to the cells' mean r²SCAN spectrum of independent electrons, raised by that much, where α is 100,000 to 400,000 cm⁻¹."], "density_g_per_cm3": {"mean": 3.901, "standard_error": 0.029, "cells": 6}, "youngs_modulus_gpa": {"mean": 11.89, "standard_error": 0.605, "cells": 6}, "refractive_index": {"mean": 2.415, "standard_error": 0.022, "cells": 4}, "static_dielectric_constant": {"mean": 7.149, "standard_error": 0.233, "cells": 4}, "tauc_gap_ev": {"mean": 1.569, "standard_error": 0.058, "cells": 4}, "mean_coordination": {"mean": 2.26, "standard_error": 0.0, "cells": 6}, "mean_bond_length_angstrom": {"mean": 2.326, "standard_error": 0.001, "cells": 6}, "formation_energy_ev_per_atom": {"mean": -0.106, "standard_error": 0.002, "cells": 6}, "reuss_lower_bound_on_youngs_modulus_gpa": 10.277, "neighbours": {"Se": {"Se": {"number": 1.402, "median_distance_angstrom": 2.358}, "Si": {"number": 0.598, "median_distance_angstrom": 2.289}}, "Si": {"Se": {"number": 4.0, "median_distance_angstrom": 2.289}}}, "spectrum": {"note": "Near and below the gap it includes the defect states that so fast a quench leaves.", "photon_energy_ev": [0.6, 1.1, 1.6, 2.1, 2.6, 3.1, 3.6, 4.1, 4.6], "epsilon_2": [0.0, 0.0, 0.002, 0.623, 2.865, 4.37, 5.38, 5.871, 5.74]}, "notes_on_the_results": {"remarks": ["HSE06's highest filled and lowest empty levels at Γ, which may be a defect's, lie 1.82, 2.06, 1.74, 1.90 eV apart in the cells. It puts the six levels on each side of the gap 0.65 eV further apart, on average, than r²SCAN does.", "The cells' own indices are 2.453, 2.385, 2.451, 2.369, and those cells' mean density is 3.907 g/cm³."]}, "run_times": ["melt and quench on a learned NEP in LAMMPS, and an anneal on PET-MAD-S 1.6, 6 runs (100 atoms): 997 to 1,093 s each on 4 vCPUs (AMD EPYC).", "r²SCAN+rVV10 relaxation in VASP, 6 runs (100 atoms): 405 to 2,034 s each on 16 vCPUs (AMD EPYC, Intel Xeon).", "r²SCAN response to a field in VASP, 4 runs (100 atoms): 1,431 to 2,639 s each on 16 vCPUs (AMD EPYC, Intel Xeon).", "r²SCAN+rVV10 force constants in VASP, 4 runs (100 atoms): 411 to 776 s each on 16 vCPUs (AMD EPYC, Intel Xeon).", "r²SCAN+rVV10 elastic constants in VASP, 6 runs (100 atoms): 743 to 1,345 s each on 16 vCPUs (AMD EPYC, Intel Xeon).", "HSE06 levels in VASP, 4 runs (100 atoms): 155 to 284 s each on 16 vCPUs (AMD EPYC, Intel Xeon).", "r²SCAN optical spectrum in VASP, 4 runs (100 atoms): 362 to 965 s each on 16 vCPUs (AMD EPYC, Intel Xeon)."]}